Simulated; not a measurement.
{"formula": "Ti2Sn3", "space_group": "Cmce", "property": "electric field gradients and quadrupole couplings", "method": {"name": "r²SCAN", "program": "dft", "known_error": "In our tests on 74 crystals, 83 quadrupole couplings of various elements lay typically 10% from the measured ones, and within 25% four times in five, though small ones can be far off."}, "notes": ["The gradients are for atoms at rest. Vzz is the tensor's principal value of largest size. A coupling is the size of eQVzz/h, for the isotope's tabulated quadrupole moment Q (Stone, IAEA, INDC(NDS)-0833, 2021). A site's number counts its element's sites in the structure's order.", "Spin–orbit coupling is left out, which can move the gradients at and beside Sn. In our tests it moved some heavy elements' by next to nothing, and Bi's in Bi₂Se₃ by over half."], "caution": "Some of these results are doubtful; see the notes after them.", "structure": {"cell": {"a": 5.967, "b": 19.99, "c": 7.022}, "sites": [["Ti", "8e", 0.25, 0.1631, 0.25], ["Ti", "8f", 0, 0.0807, 0.5472], ["Sn", "8e", 0.25, 0.0202, 0.25], ["Sn", "8f", 0, 0.1213, 0.9263], ["Sn", "8f", 0, 0.2244, 0.5713]], "relaxed_in": "r²SCAN", "starting_structure": "a measured one from the Crystallography Open Database"}, "values": {"sites": {"Ti1": {"Vzz_1e21_V_per_m2": -2.93, "asymmetry": 0.12, "Vzz_axis": "at 75° to its shortest bond (to Sn)", "isotope": "49Ti", "quadrupole_coupling_size_MHz": 17.5, "highest_NQR_line_MHz": 3.74}, "Ti2": {"Vzz_1e21_V_per_m2": 3.57, "asymmetry": 0.59, "Vzz_axis": "along a", "isotope": "49Ti", "quadrupole_coupling_size_MHz": 21.3, "highest_NQR_line_MHz": 4.4}, "Sn1": {"Vzz_1e21_V_per_m2": 29.5, "asymmetry": 0.07}, "Sn2": {"Vzz_1e21_V_per_m2": 32.3, "asymmetry": 0.57}, "Sn3": {"Vzz_1e21_V_per_m2": -24.0, "asymmetry": 0.44}}}, "ground_state": {"method": "r²SCAN", "program": "dft", "energy_above_hull_meV_per_atom": 0, "magnetic_order": "none"}, "notes_on_the_results": {"notes": ["At Sn1, Sn2 and Sn3, a coarser mesh of k-points may change the gradient by up to a quarter, or by 0.04 × 10²¹ V/m² where it is small."]}, "run_times": {"this_property": ["r²SCAN single point with electric field gradients, 2 runs (20 atoms): 10 s (216 k-points) and 20 s (480 k-points) on 16 vCPUs (AMD EPYC)."]}}